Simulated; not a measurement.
{"formula": "CeEuCo4Si4", "space_group": "P4/mmm", "property": "Bader charges", "method": {"name": "r²SCAN, with Bader's analysis of the density", "program": "our DFT code", "known_error": "In our tests on over 100 crystals, our DFT code's and VASP's mean charges of an element differed by 0.01 e in the median, and by about 0.3 e at most, in perchlorates, where our DFT code's match a calculation with all the electrons."}, "notes": ["A Bader charge is not an oxidation state: in a salt it's usually smaller, and in an alloy it also counts how the atoms share the space.", "Our own script averages the atoms' charges, and gives any maximum of the density on a bond between two like atoms of a non-metal or metalloid to those atoms.", "Electrons between the atoms, as in an electride, count as an atom's unless the density has a maximum there.", "The remaining notes are on the crystal's structure and ground state.", "r²SCAN can give a metal moments that are too large, or that the real one lacks, and can choose the wrong order."], "caution": "The crystal's structure or ground state is in some doubt; see the notes after the results.", "values": {"mean_charges_e": {"Ce": 1.54, "Eu": 1.39, "Co": -0.57, "Si": -0.16}, "mean_basin_volumes_Å3": {"Ce": 18.5, "Eu": 17.3, "Co": 13.9, "Si": 15.5}}, "structure": {"cell": {"a": 3.986, "c": 9.65}, "sites": [["Ce", "1a", 0, 0, 0], ["Eu", "1d", 0.5, 0.5, 0.5], ["Co", "4i", 0, 0.5, 0.2465], ["Si", "2g", 0, 0, 0.3603], ["Si", "2h", 0.5, 0.5, 0.1347]], "relaxed_in": "r²SCAN", "starting_structure": "a calculated one, made by putting other elements into a structure from the Materials Project or the Crystallography Open Database and relaxing it with the learned potential PET-OMat"}, "ground_state": {"method": "r²SCAN", "program": "our DFT code", "energy_above_hull_meV_per_atom": 8, "magnetic_order": "ferrimagnetic", "kind_of_order_is_decided_in_this_method": false}, "notes_on_the_results": {"notes": ["The remaining notes are on the crystal's structure and ground state.", "r²SCAN leaves the 4f electron of trivalent Ce at the Fermi level, which can make an insulator a metal. A partly filled 4f shell has several states in r²SCAN, and a calculation can end in one that is up to 0.1 eV per atom above the lowest. r²SCAN puts Eu's filled 4f levels too high, which narrows the gap of a compound of divalent Eu or closes it, and its volume can be 5% too small. It also binds trivalent Eu too weakly, by about 0.6 eV for each Eu atom beyond its usual error, in our test against measurement. r²SCAN puts the magnetic metals Cr, Fe and Co too low in energy beside many of their compounds, so one that has been made can seem unstable, most of all where that element is among its competing phases.", "The magnetic order is undecided, since the lowest states are too close to rank with confidence."]}, "run_times": {"this_property": ["Our DFT code, r²SCAN single point with Bader charges (10 atoms, 800 k-points, spin-polarised): 2.9 min on 16 vCPUs (Intel Xeon)."]}}